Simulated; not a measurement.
{"formula": "Ni2Rh4Sn2B", "space_group": "I4/mmm", "property": "electric field gradients and quadrupole couplings", "method": {"name": "r²SCAN", "program": "our DFT code", "known_error": "In our tests on 74 crystals, none a known magnet or with a U, 83 quadrupole couplings lay typically 10% from the measured ones, but small ones can be far off, and in four salts with nearly degenerate d orbitals Fe's Mössbauer splittings were mostly 1.6 to 3 times too large."}, "notes": ["The gradients are for atoms at rest. Vzz is the tensor's principal value of largest size. A coupling is the size of eQVzz/h, for the isotope's tabulated quadrupole moment Q (Stone, IAEA, INDC(NDS)-0833, 2021).", "Spin–orbit coupling is left out, which can move the gradients at and beside Sn. In our tests it moved some heavy elements' by next to nothing, and Bi's in Bi₂Se₃ by over half.", "The gradient at Ni is less sure than the known error says. In our repeats of gradients over 0.3 × 10²¹ V/m² that passed our other checks, our DFT code's and VASP's sizes differed by over a quarter at 17 of 48 sites of Ni and 12 of 44 of Ir, against 4% of all others.", "The gradients are those of the magnetic state, whose order, uneven filling of the orbitals or slight distortion can give a site a gradient or an asymmetry that the structure's symmetry forbids. Where it makes a site's atoms differ, the largest is given. An NQR line leaves out the hyperfine field of that order, which would split it."], "caution": "Some of these results are doubtful; see the notes after them.", "values": {"sites": {"Ni": {"Vzz_1e21_V_per_m2": 0.42, "asymmetry": 0.0, "isotope": "61Ni", "quadrupole_coupling_size_MHz": 1.66, "highest_NQR_line_MHz": 0.828}, "Rh": {"Vzz_1e21_V_per_m2": -5.44, "asymmetry": 0.29}, "Sn": {"Vzz_1e21_V_per_m2": -3.68, "asymmetry": 0.0}, "B": {"Vzz_1e21_V_per_m2": 0.33, "asymmetry": 0.0, "Vzz_axis": "along c (towards a neighbouring Ni)", "isotope": "11B", "quadrupole_coupling_size_MHz": 0.326, "highest_NQR_line_MHz": 0.163}}}, "structure": {"cell": {"a": 5.669, "c": 7.611}, "sites": [["Ni", "4e", 0, 0, 0.2592], ["Rh", "8h", 0.2547, 0.2547, 0], ["Sn", "4d", 0, 0.5, 0.25], ["B", "2a", 0, 0, 0]], "relaxed_in": "r²SCAN", "starting_structure": "a calculated one from the Alexandria database"}, "ground_state": {"method": "r²SCAN", "program": "our DFT code", "energy_above_hull_meV_per_atom": 9, "magnetic_order": "ferromagnetic", "kind_of_order_is_decided_in_this_method": false}, "notes_on_the_results": {"notes": ["By Löwdin's projections, B's p orbital along the axis of Vzz holds 0.85 electrons, and the two across it 0.86 each on average. These counts move charge from anions to cations, so they compare only between sites with like neighbours, and to about 0.03 electron. In our tests an imbalance of under 0.2 electron followed the gradient poorly.", "At Ni, Rh and Sn, a coarser mesh of k-points may change the gradient by up to a quarter, or by 0.04 × 10²¹ V/m² where it is small.", "The remaining notes are on the crystal's structure and ground state.", "The magnetic order is undecided, since the lowest states are too close to rank with confidence. DFT often gives a metal weak moments that the real one lacks, so this one's may not be real."]}, "run_times": {"this_property": ["Our DFT code, r²SCAN single point with electric field gradients, 2 runs (9 atoms, spin-polarised): 43 s (1,536 k-points) and 69 s (15×15×15 k-mesh) on 16 vCPUs (AMD EPYC).", "Our DFT code, r²SCAN single point (9 atoms, 9×9×9 k-mesh, spin-polarised): 84 s on 4 vCPUs (AMD EPYC).", "Together these used 35 vCPU-minutes."]}}